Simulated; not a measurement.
{"formula": "RbTl(SO4)2", "space_group": "R32", "property": "dielectric response", "method": {"name": "r²SCAN perturbation theory, at 0 K", "program": "dft", "known_error": "In our tests against measurements, in r²SCAN, electronic permittivities of main-group and closed-shell compounds were typically 4% too high (65 crystals)."}, "notes": ["The indices and the reflectance, at normal incidence, hold well below the gap and above the vibrations, and the polarisability is by Clausius and Mossotti's relation. A single permittivity is a mean over directions, and the single index and the reflectance follow from the mean electronic permittivity. The principal indices are listed lowest first, and the birefringence is their spread.", "Tensors have x along a and y in the plane of a and b, and a Born tensor is that of the atom at its site's listed position, with a row for each direction of the field. An element's sites are numbered in the structure's order.", "The listed frequencies are harmonic, at Γ and transverse, with each degenerate set given once, and a negative one is imaginary. Stability away from Γ wasn't calculated.", "The values leave out spin–orbit coupling.", "The remaining notes are on the crystal's structure and ground state.", "A real form can lie above another if it is made at high pressure or temperature. DFT can also misrank two forms, as r²SCAN puts rutile above anatase, and hcp Co above bcc.", "The gap in r²SCAN is typically 20 to 30% too narrow, by our tests."], "values": {"static_permittivity": null, "electronic_permittivity": 2.89, "ionic_permittivity": null, "refractive_index": 1.7, "principal_refractive_indices": [1.684, 1.708, 1.708], "birefringence": 0.023, "reflectance_below_the_gap": 0.067, "electronic_polarisability_Å3_per_formula_unit": 16.6, "static_permittivity_tensor": null, "electronic_permittivity_tensor": [[2.92, 0, 0], [0, 2.92, 0], [0, 0, 2.84]], "born_charges_e": [{"site": "Rb", "mean": 1.32, "tensor": [[1.24, 0, 0], [0, 1.24, 0], [0, 0, 1.48]]}, {"site": "Tl", "mean": 3.47, "tensor": [[3.77, 0, 0], [0, 3.77, 0], [0, 0, 2.87]]}, {"site": "S", "mean": 3.98, "tensor": [[4.23, -1.13, 0], [1.13, 4.23, 0], [0, 0, 3.46]]}, {"site": "O1", "mean": -1.46, "tensor": [[-1.09, 0.15, 0], [-0.15, -1.09, 0], [0, 0, -2.21]]}, {"site": "O2", "mean": -1.64, "tensor": [[-1.84, 1.07, 0.66], [0.62, -1.92, -0.5], [0.54, -0.48, -1.14]]}], "infrared_active_frequencies_cm-1": [-57, 69, 80, 107, 131, 133, 189, 295, 429, 436, 560, 617, 621, 961, 980, 1019, 1196], "permittivity_that_each_adds": null, "other_optical_frequencies_cm-1": [170, 281, 568, 989, 1261], "highest_polar_longitudinal_frequency_cm-1": 1261}, "structure": {"cell": {"a": 4.903, "c": 25.857}, "sites": [["Rb", "3a", 0, 0, 0], ["Tl", "3b", 0, 0, 0.5], ["S", "6c", 0, 0, 0.2415], ["O", "6c", 0, 0, 0.2976], ["O", "18f", 0.0052, 0.7159, 0.2219]], "relaxed_in": "r²SCAN", "starting_structure": "a calculated one from the Materials Project"}, "ground_state": {"method": "r²SCAN", "program": "dft", "energy_above_hull_meV_per_atom": 13, "magnetic_order": "none"}, "notes_on_the_results": {"notes": ["The static permittivity is too unsure to count as a result. A vibration at Γ is imaginary, at 57i cm⁻¹, so in r²SCAN the crystal would distort, unless zero-point motion or heat holds it. The ions' response holds only at a minimum. Moving the atoms along the vibration at 57i cm⁻¹ would lower the space group to C2, or further, depending on how its components are combined. From the electrons and the real vibrations alone, the static permittivity would be 8.17 in the plane of a and b and 7.07 along c, with a mean of 7.80.", "The lowest optical vibration's kinetic energy is 79% O, and the highest one's 56% O and 44% S.", "By site, the lowest vibration's kinetic energy is 71% O2.", "The remaining notes are on the crystal's structure and ground state.", "The crystal lies 13 meV per atom above another structure of this formula, one from OQMD in space group C2."]}, "run_times": {"this_property": ["r²SCAN DFPT Γ-point phonons, permittivity and Born charges with their ground state (12 atoms, 108 k-points, further k-points of its own for the field's response): 29 s on 16 vCPUs (AMD EPYC)."]}}